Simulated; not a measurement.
{"film": "amorphous In–Ga–Zn oxide (In:Ga:Zn = 10:1:1)", "defect": "one added H", "method": "Plane-wave PAW DFT in VASP 6.6.1, with the potentials In_d, Ga_d_GW, Zn, O and H, at 450 eV, in a periodic amorphous cell of about 72 metal atoms, made self-consistent at the one k-point (¼, ¼, ¼). Each run begins with a rough one in PBEsol, which in a charged cell gives a BRMIX warning, as it starts from neutral atoms. Every run is a single point at a structure that r²SCAN relaxed in our DFT code, in a cell that a learned potential had quenched. A defect's structure is a minimum from a search about one site. It needn't be the lowest there, nor its charge the stable one. The cell has one defect for about 100 O, and a uniform background cancels any charge. Its O are matched to the perfect film's by the least movement, which also names any vacant site, and a distance from the defect is from the nearest of that site and its H. r²SCAN and LAK are meta-GGAs, and HSE06 is a screened hybrid. A shift is a core electron's binding energy, as XPS sees it, less its element's mean in the perfect cell. An initial-state shift has no hole, and is that of the depth of r²SCAN's 1s level, for the metals too. A shift with the hole comes from the cost in total energy of taking an electron from one atom's O 1s, In 3d, Ga 2p or Zn 2p shell and out of the cell, while the valence electrons relax, without spin, and the atoms and the other core electrons are held. That cost less the 1s level's depth is set against its mean over eight O, or two atoms of that metal, drawn at random from the perfect cell, and the difference is added to the initial-state shift. A defect's cell is aligned with the perfect one on the levels of the half of the atoms that lie furthest from the defect. The atoms described are any hydroxyl's O, the nearest metal to any H on metal and, where electrons are trapped, the nearby metal or pair of metals whose spheres gain most s electrons in r²SCAN. Beside an H, those must also match the metals that hold the electrons in our DFT code. If that leaves no O or no metal, the most changed one is added, which is that within 4 Å whose 1s level the defect moves most, up or down. In, Ga and Zn count as bonded to O within 2.65, 2.35 and 2.5 Å, and to H within 2.45, 2.2 and 2.25, and H to O within 1.3.", "film's_making": "The film is modelled by 7 cubic, periodic and stoichiometric cells of 177 atoms, with no surface and no hydrogen of their own. A learned potential cooled each from a melt, at 30 K/ps from 1,900 to 700 K, at no pressure. Most compositions were cooled more slowly, but those like this one then tend to crystallise. 1 more of this film's cells was dropped for beginning to crystallise. r²SCAN relaxed the cells to zero pressure, though a cube keeps a shear stress of about 1 GPa, and aged them: it put a vacancy (neutral, and +2) or a proton at each O, or a hydride beside each metal atom, relaxed, undid that and relaxed again, and kept any form that was over 0.04 eV lower with no O–O or metal–metal bond. A wider search can still find lower ones. A sputtered or ALD film isn't made so, and its structure may differ.", "known_errors": "An initial-state shift can have the wrong sign beside a defect: in our first 450 or so defects, r²SCAN's hole added 0.4 to 1.0 eV at a hydroxyl, and took 0.3 to 1.0 eV from a metal with trapped electrons, 0.2 ± 0.1 from a hydride's metal and 0.1 ± 0.2 from an O beside a vacancy. Beside a charged defect that was alone, with no free carriers, the shifts would be roughly 0.2 eV higher for each positive charge and lower for each negative one, which can be 100% of them, and that isn't added. The few drawn atoms leave the zero of the shifts with a hole unsure by about 0.04 eV, or 8% of a shift of 0.5 eV. In five defects' cells, a cutoff of 600 eV or four k-points moved r²SCAN's shifts by at most 0.01 eV, or 2% of their mean size. Between gases, such shifts were within about 5% of those of PySCF with all electrons, though each metal had only two or three gases. No larger cell was tried, and no second code has repeated a film.", "lab_check": "Against hydroxyls' measured O 1s shifts in eight crystalline hydroxides and oxyhydroxides, r²SCAN's were 14% (0.16 eV) off on average, mostly too small, which passes our bar of 25%. LAK's and HSE06's were 12% off. In amorphous InGaZnO₄, ZnGa₂O₄ and ZnAl₂O₄, seven separations of O 1s from a metal's line, less the same in that metal's own oxide, were 92% (0.23 eV) off in r²SCAN, which misses that bar, though the sources themselves scatter by 0.1 to 0.3 eV. The shifts of metal–metal bonds in GaSe and InSe had the right sign and were 33% too small, but are too few for a test. No shift at a vacancy or a hydride was checked.", "series": "XPS shifts: added H atoms in amorphous In–Ga–Zn oxide (In:Ga:Zn = 10:1:1)", "cell": {"name": "cell 5, site 167, from a later search", "atoms_with_no_defect": "In60 Ga6 Zn6 O105", "side_Å": 13.35, "film's_density_g/cm³": 6.57}, "charge": "+1", "hydrogen_is": "a hydroxyl", "atoms_within_4_Å_of_the_defect_or_described_below,_by_their_numbers_in_this_cell,_xyz_in_Å": "H 177: 0.00 0.00 0.00; O 108: -0.06 -0.22 -0.97; O 117: 0.55 0.04 1.40; In 6: 1.88 1.63 0.69; In 59: -1.88 -1.12 -1.41; Zn 67: 0.07 0.86 -2.57; In 7: 1.47 -1.72 1.57; O 113: -2.48 -1.49 0.66; O 167: 3.00 -0.03 0.08; O 139: 0.58 2.93 -0.40; O 88: -1.62 1.85 1.77; In 9: -0.17 0.85 3.15; In 32: 2.70 -1.17 -1.60; O 173: 2.11 -2.69 -0.15; In 42: -3.09 0.35 1.56; O 81: 1.54 -0.64 -3.21; O 128: -0.72 -2.94 -2.07; O 126: -3.42 0.41 -1.42; O 111: -1.20 -0.54 -3.49; In 53: -1.20 3.52 0.52; O 121: 1.31 2.45 2.56; O 147: -1.94 -0.56 3.28; O 169: 0.07 -3.18 2.19; O 78: -1.59 2.11 -2.91; In 47: -1.92 -2.46 2.43", "atoms": [{"line": "O 1s of atom 108", "is": "a hydroxyl's O", "neighbours_(and_how_many_O_each_metal_has)": "Zn at 1.93 Å (5 O), In at 2.08 Å (6 O); H at 0.996 Å", "from_the_defect_Å": 1.0, "in_the_perfect_film": "Zn at 1.90 Å (5 O), In at 2.13 Å (5 O), In at 2.14 Å (6 O)", "moved_from_there_Å": 0.66, "initial-state_shift_in_r²SCAN_eV": 0.18, "of_which_the_change_from_the_perfect_film_eV": 0.67, "shift_with_the_hole_eV": {"r²SCAN": 0.9, "LAK": 1.01, "HSE06": 0.87}}, {"line": "In 3d of atom 59", "is": "the most changed metal within 4 Å", "neighbours": "O at 2.08, 2.10, 2.17, 2.18, 2.26 and 2.27 Å; nearest metal Zn at 3.01 Å", "from_the_defect_Å": 2.6, "in_the_perfect_film": "O at 2.14, 2.18, 2.19, 2.22, 2.28 and 2.33 Å; nearest metal Zn at 2.93 Å", "moved_from_there_Å": 0.34, "initial-state_shift_in_r²SCAN_eV": -0.31, "of_which_the_change_from_the_perfect_film_eV": -0.36, "shift_with_the_hole_eV": {"r²SCAN": -0.25, "LAK": -0.25, "HSE06": -0.26}}], "other_atoms_within_4_Å": {"columns": "the atom (and its neighbours), its distance from the defect in Å, its initial-state shift in r²SCAN, and the change in that from the perfect film, in eV", "rows": ["O 117 (In3) 1.51 0.14 0.60", "In 6 (5 O) 2.58 0.11 0.03", "Zn 67 (5 O) 2.71 -0.18 0.18", "In 7 (4 O, was 5 O) 2.76 0.44 0.27", "O 113 (In3, was In4) 2.97 0.19 -0.10", "O 167 (In2Zn, was In3Zn) 3.00 0.01 -0.45", "O 139 (In3) 3.01 0.06 0.10", "O 88 (In4) 3.03 0.04 0.03", "In 9 (6 O) 3.26 -0.27 0.17", "In 32 (4 O, was 5 O) 3.35 0.35 -0.30", "O 173 (In4) 3.42 0.57 -0.07", "In 42 (5 O) 3.48 0.21 -0.02", "O 81 (In3Zn) 3.61 -0.02 -0.07", "O 128 (In4) 3.67 0.31 -0.13", "O 126 (In2Ga) 3.73 -0.24 0.12", "O 111 (In3Zn) 3.73 -0.33 -0.08", "In 53 (5 O) 3.75 0.12 0.07", "O 121 (In4, was In3) 3.78 -0.06 0.20", "O 147 (In4) 3.85 -0.07 0.26", "O 169 (In2Ga) 3.86 0.52 0.50", "O 78 (In2GaZn) 3.93 -0.21 0.06", "In 47 (4 O, was 5 O) 3.96 0.31 0.33"]}, "initial-state_shifts_in_r²SCAN_of_the_cell's_104_O_other_than_a_hydroxyl's": {"mean_change_from_the_perfect_film_of_the_14_within_4_Å_eV": 0.07, "greatest_eV": {"here": 0.7, "at_the_same_sites_in_the_perfect_film": 0.67}, "number_over_+0.8_eV": {"here": 0, "at_the_same_sites_in_the_perfect_film": 0}}, "rough_addition_to_the_shifts_beside_the_defect_if_it_were_alone,_with_no_background_or_free_carriers,_as_a_point_charge_in_the_film's_calculated_static_permittivity_eV": 0.17, "mean_seconds_for_one_hole_on_16_vCPUs,_with_the_last_two_starting_from_r²SCAN's_orbitals": {"the start in PBEsol": 306, "r²SCAN": 505, "LAK": 572, "HSE06": 3000}, "run_times": ["r²SCAN ground state, with core levels and field gradients, in VASP, 2 runs (177 to 178 atoms): 628 to 831 s each on 16 vCPUs (AMD EPYC, Intel Xeon).", "single points with a core hole in r²SCAN, then LAK, then HSE06, in VASP, 2 runs (178 atoms): 4,198 to 4,571 s each on 16 vCPUs (AMD EPYC).", "LAK ground state, with core levels and field gradients, in VASP (178 atoms): 870 s on 16 vCPUs (AMD EPYC).", "HSE06 ground state, with core levels and field gradients, in VASP (178 atoms): 5,629 s on 16 vCPUs (AMD EPYC)."]}